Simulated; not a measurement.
{"property": "hyperfine couplings of a paramagnetic defect, as ESR and ENDOR would see them", "host": "β-Si₃N₄", "formula": "Si3N4", "defect": "O on a site of N", "symbol": "O_N", "charge": -2, "spin_S": "1/2", "lies_on": "site 2 of N's 2 kinds (3 Si at a mean 1.74 Å in the crystal)", "method": "Every coupling is calculated by DFT, and not measured, in the plane-wave PAW program VASP 6.6.1 (a patched build), with the tensors as in Szász, Hornos, Marsman and Gali (Phys. Rev. B 88, 075202). Each is under its method's name: the screened hybrid HSE06; DD-PBE0, an unscreened hybrid with a share of 1/ε∞ = 0.248 of exact exchange (with ε∞ from r²SCAN in our DFT code); the meta-GGA r²SCAN; or the GGA PBEsol. With less exact exchange a trapped carrier tends to spread further. The cell has 168 sites, on r²SCAN's lattice from our DFT code, with the Γ point alone, a cutoff of 400 eV and the PAW files N, O and Si_GW. The starting structure and the spin came from an earlier search over sites, shapes and spins, in r²SCAN and HSE06 in our DFT code. HSE06 relaxed it at that spin, aiming at forces under 0.05 eV/Å. Each method was then made self-consistent at that one structure and spin, from HSE06's orbitals. The contact term includes VASP's perturbative term for the core's polarisation at N and O, which VASP finds with a GGA's potential in every method. It leaves out the frozen core's polarisation at Si. The calculation is scalar-relativistic, with no spin–orbit coupling, and so has no g shift and no orbital term. It has no vibrations either. Nuclear spins, moments and abundances are from EasySpin's table, after Stone (IAEA INDC(NDS)-0658 and 0650).", "lab_check": "For nuclei other than transition-metal guests' own, the method passed its check against 73 measured couplings of 45 centres: HSE06's median error in a coupling's size was 7%, with 65 within 30%. DD-PBE0's was 7%, r²SCAN's 10% and PBEsol's 19%. HSE06's median error in 16 measured quadrupole couplings' sizes was 8%, and 58 of 71 centres had the point group of their source's model. Signs weren't checked, and many of the measured values were read from abstracts or from others' tables. Another 8 measured centres have no finished calculation.", "known_error": "In tests in HSE06 on a few centres, the largest coupling of the atom with the most spin changed by up to 7% in a cell twice as large (5 centres, in SiC, AlN, Si₃N₄ and HfO₂), by up to 3% with a higher cutoff and finer grids (9 centres), and by under 1% when relaxed further (10). In the first two of those tests, weaker couplings changed by up to 11% and 6%. All of those were at the Γ point. For five more centres in smaller cells of InGaZnO₄, In₂O₃ and ZnO, three of them at a mean-value point, the higher cutoff and finer grids changed none by over 4%. In narrower gaps the spin reaches further, and the errors are larger: for Se⁺ in Si, in PBEsol, 512 sites on a mesh changed the nearest Si's coupling by about 20%, and a weaker one by over a factor of two. Each PAW file was tested on a few small radicals or free ions, against all-electron X2C in PySCF in the same functional, with the coupling's operator by our own code. Each isotope below has VASP's error in a for the worst test with s-like spin, and for the worst with pure p or d spin, whose a comes from polarisation alone, where there was such a test. Those errors are percentages of the all-electron HSE06 value, and a positive one lies on the side away from zero. With p or d spin, much of r²SCAN's and PBEsol's difference from HSE06 in a is this error in the core's treatment, so b and the atoms' spins compare the functionals more fairly. The field gradients weren't tested in that way. Quadrupole couplings of B, Zn, Ga, Ge and In may be somewhat off. Searching 61 defects again, with three times the random moves, found a lower state at 7 of their 183 stable charges (4%).", "definitions": "Couplings are for H = S·A·I, with the state's whole spin S, and include the sign of the isotope's magnetic moment. The isotropic part a is the contact term. The axial part b is half of the dipolar principal value of largest size, so an axial tensor has a + 2b along its axis and a − b across it. At g = 2, 28.0 MHz splits a line by 1 mT. Vzz is the electric field gradient's principal value of largest size, and η is |Vxx − Vyy|/|Vzz|. In the methods other than HSE06, b and Vzz are from the principal values whose axes lie nearest to HSE06's. An atom's spin is the net spin, in electrons, of all the space that is nearer to it than to any other atom, so a vacancy's is shared among its neighbours. The parts by angular momentum are those within its PAW sphere, which misses much of a diffuse orbital and can take in some of a neighbour's. Places are in Å from the defect's middle. They and the axes are in the Cartesian frame of the primitive cell below. A small v is a vacancy.", "notes": ["In the search this charge was never the lowest, at any Fermi level in the gap, so it would be seen only out of equilibrium, as after light or irradiation."], "structure_in_HSE06": {"in_words": "One O lies between the sites, with 2 Si at 1.65 to 1.68 Å. A 3-fold site of N is empty, 1.33 Å from the O.", "atoms_as_element_x_y_z_spin": ["O -0.06 0.42 0.51 0.05", "Si 0.71 -0.87 -1.80 0.17", "Si -1.33 0.28 -0.59 0.17", "Si 0.91 -0.86 0.91 0.26", "Si -1.38 0.24 2.26 0.00", "N 0.08 -0.62 2.52 0.00", "N -1.33 2.07 -0.60 0.02", "N -2.31 -0.26 0.85 0.00"]}, "spin_on_all_atoms_by_element": {"HSE06": {"N": 0.26, "O": 0.05, "Si": 0.68}, "DD-PBE0": {"N": 0.26, "O": 0.05, "Si": 0.68}, "r²SCAN": {"N": 0.27, "O": 0.05, "Si": 0.68}, "PBEsol": {"N": 0.28, "O": 0.05, "Si": 0.67}}, "isotopes": {"¹⁷O": {"I": "5/2", "γ/2π_MHz/T": -5.774, "Q_barn": -0.0256, "natural_abundance_percent": 0.038, "tests_on_radicals": {"with s-like spin": {"all_electron_a_in_HSE06_MHz": -275, "VASP's_error_percent": {"HSE06": 3, "r²SCAN": 15, "PBEsol": 6}}, "with pure p spin": {"all_electron_a_in_HSE06_MHz": -58.8, "VASP's_error_percent": {"HSE06": 5, "r²SCAN": 69, "PBEsol": 19}}, "VASP's_error_in_b_in_HSE06_percent": 2}}, "²⁹Si": {"I": "1/2", "γ/2π_MHz/T": -8.465, "natural_abundance_percent": 4.6832, "tests_on_radicals": {"with s-like spin": {"all_electron_a_in_HSE06_MHz": -416, "VASP's_error_percent": {"HSE06": 1, "r²SCAN": -5, "PBEsol": 2}}, "with pure p spin": {"all_electron_a_in_HSE06_MHz": -145, "VASP's_error_percent": {"HSE06": 3, "r²SCAN": -15, "PBEsol": 8}}, "VASP's_error_in_b_in_HSE06_percent": -1}}, "¹⁴N": {"I": "1", "γ/2π_MHz/T": 3.078, "Q_barn": 0.02044, "natural_abundance_percent": 99.632, "tests_on_radicals": {"with s-like spin": {"all_electron_a_in_HSE06_MHz": 127, "VASP's_error_percent": {"HSE06": 2, "r²SCAN": 13, "PBEsol": 5}}, "with pure p spin": {"all_electron_a_in_HSE06_MHz": 26.2, "VASP's_error_percent": {"HSE06": 6, "r²SCAN": 67, "PBEsol": 22}}, "VASP's_error_in_b_in_HSE06_percent": 3}}}, "about_the_shells": "No symmetry was imposed on the runs. The approximate point group has those of the crystal's operations that keep the nearby atoms within 0.07 Å (0.2 Å in a flexible network, if its bonds match), and the main spins and their couplings within 15%, in HSE06 or on a mesh if one was run. Spins and tensors are averaged over it, since the supercell and its k-point often have less symmetry than the defect. Where they split like nuclei by more than that, the group found is too low. A shell is the nuclei of one element that lie about as far from the defect's middle and whose principal values match within about 5% of the largest, by symmetry or by chance. Its values are their mean, and its place, neighbours and axis are those of one of them. Only the defect's own atoms, those with the most spin and the most strongly coupled are given, and none that lies nearly as close to the defect's image in the next cell. The values are for one frozen structure, whose spin can be gathered on fewer atoms than ESR finds. A real centre that hops or tunnels between like distortions shows their average, and one on another of the host's sites may differ.", "approximate_point_group": "C1", "shells": [{"nucleus": "¹⁷O", "count": 1, "role": "the defect's own", "place_Å": "-0.06 0.42 0.51", "from_the_nearest_atom_with_the_most_spin_Å": 1.65, "neighbours": "2 Si at 1.65 to 1.68 Å", "spin_on_each_atom": {"HSE06": 0.051, "DD-PBE0": 0.051, "r²SCAN": 0.05, "PBEsol": 0.05}, "spin_in_its_sphere_in_HSE06": {"s": 0.001, "p": 0.034}, "isotropic_a_MHz": {"HSE06": -6.45, "DD-PBE0": -6.43, "r²SCAN": -9.69, "PBEsol": -2.42}, "core's_part_of_a_in_HSE06_MHz": 6.35, "axial_b_MHz": {"HSE06": -7.94, "DD-PBE0": -7.96, "r²SCAN": -7.77, "PBEsol": -7.67}, "principal_values_in_HSE06_MHz": [-22.3, 2.74, 0.23], "axis_of_b_in_HSE06": "-0.58 0.72 -0.37", "quadrupole_coupling_eQVzz/h_MHz": {"HSE06": -2.83, "DD-PBE0": -2.83, "r²SCAN": -2.7, "PBEsol": -2.59}, "η_in_HSE06": 0.58}, {"nucleus": "²⁹Si", "count": 1, "place_Å": "-1.33 0.28 -0.59", "from_the_nearest_atom_with_the_most_spin_Å": 2.92, "neighbours": "1 O at 1.68 Å and 3 N at 1.79 to 1.83 Å", "spin_on_each_atom": {"HSE06": 0.172, "DD-PBE0": 0.172, "r²SCAN": 0.173, "PBEsol": 0.161}, "spin_in_its_sphere_in_HSE06": {"s": 0.033, "p": 0.049, "d": 0.013}, "isotropic_a_MHz": {"HSE06": -308, "DD-PBE0": -308, "r²SCAN": -317, "PBEsol": -300}, "axial_b_MHz": {"HSE06": -17.9, "DD-PBE0": -17.9, "r²SCAN": -18.2, "PBEsol": -16.0}, "principal_values_in_HSE06_MHz": [-344, -291, -289], "axis_of_b_in_HSE06": "0.72 -0.32 -0.61"}, {"nucleus": "²⁹Si", "count": 1, "role": "the one with the most spin in HSE06", "place_Å": "0.91 -0.86 0.91", "neighbours": "1 O at 1.65 Å and 3 N at 1.75 to 1.82 Å", "spin_on_each_atom": {"HSE06": 0.263, "DD-PBE0": 0.264, "r²SCAN": 0.266, "PBEsol": 0.24}, "spin_in_its_sphere_in_HSE06": {"s": 0.03, "p": 0.068, "d": 0.029}, "isotropic_a_MHz": {"HSE06": -268, "DD-PBE0": -268, "r²SCAN": -282, "PBEsol": -263}, "axial_b_MHz": {"HSE06": -25.6, "DD-PBE0": -25.7, "r²SCAN": -26.1, "PBEsol": -23.1}, "principal_values_in_HSE06_MHz": [-319, -243, -241], "axis_of_b_in_HSE06": "0.07 0.22 0.97"}, {"nucleus": "²⁹Si", "count": 1, "place_Å": "0.71 -0.87 -1.80", "from_the_nearest_atom_with_the_most_spin_Å": 2.72, "neighbours": "3 N at 1.80 to 1.84 Å", "spin_on_each_atom": {"HSE06": 0.171, "DD-PBE0": 0.172, "r²SCAN": 0.163, "PBEsol": 0.174}, "spin_in_its_sphere_in_HSE06": {"s": -0.013, "p": 0.027, "d": 0.031}, "isotropic_a_MHz": {"HSE06": 135, "DD-PBE0": 136, "r²SCAN": 132, "PBEsol": 64.0}, "axial_b_MHz": {"HSE06": -16.7, "DD-PBE0": -16.7, "r²SCAN": -17.0, "PBEsol": -14.6}, "principal_values_in_HSE06_MHz": [157, 147, 102], "axis_of_b_in_HSE06": "0.51 -0.39 0.76"}, {"nucleus": "²⁹Si", "count": 1, "place_Å": "1.11 -3.55 2.42", "from_the_nearest_atom_with_the_most_spin_Å": 3.1, "neighbours": "4 N at 1.73 to 1.74 Å", "spin_on_each_atom": {"HSE06": 0.016, "DD-PBE0": 0.016, "r²SCAN": 0.017, "PBEsol": 0.018}, "spin_in_its_sphere_in_HSE06": {"s": 0.006, "p": 0.008, "d": 0.001}, "isotropic_a_MHz": {"HSE06": -58.9, "DD-PBE0": -58.6, "r²SCAN": -63.0, "PBEsol": -65.8}, "axial_b_MHz": {"HSE06": -3.06, "DD-PBE0": -3.06, "r²SCAN": -3.16, "PBEsol": -2.91}, "principal_values_in_HSE06_MHz": [-65.0, -55.9, -55.8], "axis_of_b_in_HSE06": "-0.07 -0.39 0.92"}, {"nucleus": "¹⁴N", "count": 1, "place_Å": "1.09 -2.62 0.97", "from_the_nearest_atom_with_the_most_spin_Å": 1.78, "neighbours": "3 Si at 1.73 to 1.78 Å", "spin_on_each_atom": {"HSE06": 0.06, "DD-PBE0": 0.06, "r²SCAN": 0.06, "PBEsol": 0.058}, "spin_in_its_sphere_in_HSE06": {"s": 0.013, "p": 0.024}, "isotropic_a_MHz": {"HSE06": 42.3, "DD-PBE0": 42.3, "r²SCAN": 44.0, "PBEsol": 40.7}, "core's_part_of_a_in_HSE06_MHz": -1.05, "axial_b_MHz": {"HSE06": 2.05, "DD-PBE0": 2.06, "r²SCAN": 2.07, "PBEsol": 1.9}, "principal_values_in_HSE06_MHz": [46.3, 40.4, 40.0], "axis_of_b_in_HSE06": "-0.29 0.83 -0.48", "quadrupole_coupling_eQVzz/h_MHz": {"HSE06": -2.16, "DD-PBE0": -2.16, "r²SCAN": -2.1, "PBEsol": -2.02}, "η_in_HSE06": 0.2}, {"nucleus": "²⁹Si", "count": 1, "place_Å": "1.11 -3.54 -3.42", "from_the_nearest_atom_with_the_most_spin_Å": 5.1, "neighbours": "4 N at 1.71 to 1.74 Å", "spin_on_each_atom": {"HSE06": 0.007, "DD-PBE0": 0.007, "r²SCAN": 0.007, "PBEsol": 0.008}, "spin_in_its_sphere_in_HSE06": {"s": 0.003, "p": 0.004}, "isotropic_a_MHz": {"HSE06": -29.3, "DD-PBE0": -29.2, "r²SCAN": -31.5, "PBEsol": -34.1}, "axial_b_MHz": {"HSE06": -1.55, "DD-PBE0": -1.55, "r²SCAN": -1.61, "PBEsol": -1.51}, "principal_values_in_HSE06_MHz": [-32.4, -27.9, -27.7], "axis_of_b_in_HSE06": "-0.12 0.49 0.86"}, {"nucleus": "¹⁴N", "count": 1, "place_Å": "-2.39 -0.18 -2.00", "from_the_nearest_atom_with_the_most_spin_Å": 4.45, "neighbours": "3 Si at 1.71 to 1.82 Å", "spin_on_each_atom": {"HSE06": 0.048, "DD-PBE0": 0.048, "r²SCAN": 0.048, "PBEsol": 0.048}, "spin_in_its_sphere_in_HSE06": {"s": 0.008, "p": 0.025}, "isotropic_a_MHz": {"HSE06": 25.4, "DD-PBE0": 25.4, "r²SCAN": 26.8, "PBEsol": 24.5}, "core's_part_of_a_in_HSE06_MHz": -1.54, "axial_b_MHz": {"HSE06": 2.11, "DD-PBE0": 2.11, "r²SCAN": 2.14, "PBEsol": 2.03}, "principal_values_in_HSE06_MHz": [29.6, 23.5, 23.2], "axis_of_b_in_HSE06": "0.89 -0.11 0.44", "quadrupole_coupling_eQVzz/h_MHz": {"HSE06": -2.07, "DD-PBE0": -2.08, "r²SCAN": -2.01, "PBEsol": -1.9}, "η_in_HSE06": 0.05}], "agreement_between_methods": {"about": "Each is against HSE06. The overlap is 1 − Σ|s − s′|/Σ(|s| + |s′|) over all atoms, and is 1 where their spins are the same. The counts and the mean are over the shells above that have a principal value of 5 MHz or more in HSE06, and the mean is of the changes' sizes, in the principal value whose axis lies nearest to that of HSE06's largest. DD-PBE0 has nearly HSE06's share of exact exchange in this host, so their agreement is little test.", "DD-PBE0": {"overlap_of_the_atoms'_spins": 1.0, "shells_with_the_same_sign_of_a": "8 of 8", "same_strongest_shell": true, "mean_change_in_the_largest_principal_value_percent": 0}, "r²SCAN": {"overlap_of_the_atoms'_spins": 0.99, "shells_with_the_same_sign_of_a": "8 of 8", "same_strongest_shell": true, "mean_change_in_the_largest_principal_value_percent": 6}, "PBEsol": {"overlap_of_the_atoms'_spins": 0.96, "shells_with_the_same_sign_of_a": "8 of 8", "same_strongest_shell": true, "mean_change_in_the_largest_principal_value_percent": 13}}, "host_crystal": {"space_group": "P6_3/m", "primitive_cell_Å": ["0.0000 0.0000 -2.9061", "3.8027 -6.5865 0.0000", "-7.6055 0.0000 0.0000"], "supercell_matrix": [[0, 2, 1], [0, 1, -1], [-4, -1, 0]], "nearest_image_Å": 13.2}, "run_times": ["a rough start in PBEsol or PBEsol+U, an HSE06 relaxation, and the couplings in HSE06 and then in the three other methods, in VASP (168 atoms): 3,369 s on 16 vCPUs (Intel Xeon)."]}